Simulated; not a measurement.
{"formula": "BiGeTe3", "space_group": "P-31m", "property": "shifts of the vibrations at Γ with pressure", "method": {"name": "harmonic modes at Γ, from force constants by displacements in r²SCAN+rVV10, in cells with 2% less and more volume, with the shape and atoms relaxed", "program": "The DFT code, with our own scripts for the modes and their slopes", "known_error": "In our tests on 14 insulators without moments, half of 62 measured slopes, all under 10 cm⁻¹ per GPa, were met within 0.4, and nine in ten within 1.1."}, "notes": ["A Grüneisen parameter is −d ln ν/d ln V, and a slope is that times the frequency over the bulk modulus, both at zero pressure and 0 K.", "Under 50 cm⁻¹ neither a Grüneisen parameter nor a slope counts as a value, since a small error in the forces can change them much.", "In our tests, two codes' Grüneisen parameters differed by up to 0.15 for lines above 170 cm⁻¹, and mostly by up to 0.4 for those from 90 to 150, and none under 90 was compared. For a line near 90 cm⁻¹ that pressure softens fast, they were −5.9 and −4.4.", "Polar modes are taken at their transverse frequencies.", "The vibrations are calculated without spin–orbit coupling, which can shift them with such heavy atoms.", "The remaining notes are on the crystal's structure and ground state.", "Without spin–orbit coupling, the gap in r²SCAN+rVV10 of a compound of Pb, Bi or Po can be far wider than the real one, as it is in PbTe and Bi₂Te₃.", "With spin–orbit coupling a gap in r²SCAN+rVV10 is usually too narrow, so it needn't be nearer the real one than the gap without."], "structure": {"cell": {"a": 7.359, "c": 7.258}, "sites": [["Bi", "2c", "1/3", "2/3", 0], ["Ge", "2e", 0, 0, 0.1661], ["Te", "6k", 0.3349, 0, 0.277]], "relaxed_in": "r²SCAN+rVV10", "starting_structure": "a calculated one, made by putting other elements into a structure from the Materials Project or the Crystallography Open Database and relaxing it with the learned potential PET-OMat"}, "values": {"highest_mode_slope_cm-1_per_GPa": 2.4, "highest_mode_gruneisen_parameter": 0.17, "least_gruneisen_parameter_of_modes_from_50_cm-1": -0.3, "modes": [{"frequency_cm-1": 24, "symmetry": "A2g", "allowed_in": "neither Raman nor infrared", "gruneisen_parameter": null, "slope_cm-1_per_GPa": null, "kinetic_energy_and_motion": "Te 51%, Bi 49%"}, {"frequency_cm-1": 56, "symmetry": "A2u", "allowed_in": "infrared", "gruneisen_parameter": -0.2, "slope_cm-1_per_GPa": -0.5, "kinetic_energy_and_motion": "Ge 48%, Te 26%, Bi 26%; bends Ge₂Te₆ groups"}, {"frequency_cm-1": 59, "symmetry": "Eg", "allowed_in": "Raman", "gruneisen_parameter": -0.1, "slope_cm-1_per_GPa": -0.4, "kinetic_energy_and_motion": "Te 62%, Bi 38%"}, {"frequency_cm-1": 63, "symmetry": "Eu", "allowed_in": "infrared", "gruneisen_parameter": -0.3, "slope_cm-1_per_GPa": -1.0, "kinetic_energy_and_motion": "Te 68%, Bi 17%, Ge 15%; bends Ge₂Te₆ groups"}, {"frequency_cm-1": 67, "symmetry": "A2g", "allowed_in": "neither Raman nor infrared", "gruneisen_parameter": 2.2, "slope_cm-1_per_GPa": 7.0, "kinetic_energy_and_motion": "Bi 51%, Te 49%; stretches Bi–Te"}, {"frequency_cm-1": 73, "symmetry": "Eg", "allowed_in": "Raman", "gruneisen_parameter": 0.2, "slope_cm-1_per_GPa": 0.7, "kinetic_energy_and_motion": "Te 71%, Ge 22%; bends Ge₂Te₆ groups"}, {"frequency_cm-1": 76, "symmetry": "Eu", "allowed_in": "infrared", "gruneisen_parameter": 0.9, "slope_cm-1_per_GPa": 3.2, "kinetic_energy_and_motion": "Te 51%, Bi 49%; stretches Bi–Te"}, {"frequency_cm-1": 88, "symmetry": "Eg", "allowed_in": "Raman", "gruneisen_parameter": 0.6, "slope_cm-1_per_GPa": 2.4, "kinetic_energy_and_motion": "Bi 55%, Te 45%; stretches Bi–Te"}, {"frequency_cm-1": 91, "symmetry": "A1u", "allowed_in": "neither Raman nor infrared", "gruneisen_parameter": 0.9, "slope_cm-1_per_GPa": 3.8, "kinetic_energy_and_motion": "Te 100%; bends Ge₂Te₆ groups"}, {"frequency_cm-1": 100, "symmetry": "Eg", "allowed_in": "Raman", "gruneisen_parameter": 0.7, "slope_cm-1_per_GPa": 3.1, "kinetic_energy_and_motion": "Te 96%; bends Ge₂Te₆ groups"}, {"frequency_cm-1": 103, "symmetry": "Eu", "allowed_in": "infrared", "gruneisen_parameter": 0.8, "slope_cm-1_per_GPa": 3.8, "kinetic_energy_and_motion": "Te 96%; bends Ge₂Te₆ groups"}, {"frequency_cm-1": 108, "symmetry": "A1g", "allowed_in": "Raman", "gruneisen_parameter": 0.8, "slope_cm-1_per_GPa": 4.0, "kinetic_energy_and_motion": "Te 99%; bends Ge₂Te₆ groups"}, {"frequency_cm-1": 130, "symmetry": "A2u", "allowed_in": "infrared", "gruneisen_parameter": 0.4, "slope_cm-1_per_GPa": 2.2, "kinetic_energy_and_motion": "Te 68%, Bi 32%; stretches Bi–Te"}, {"frequency_cm-1": 131, "symmetry": "A1g", "allowed_in": "Raman", "gruneisen_parameter": 0.5, "slope_cm-1_per_GPa": 2.8, "kinetic_energy_and_motion": "Te 97%; stretches Ge–Te symmetrically"}, {"frequency_cm-1": 169, "symmetry": "A2u", "allowed_in": "infrared", "gruneisen_parameter": 0.2, "slope_cm-1_per_GPa": 1.9, "kinetic_energy_and_motion": "Te 49%, Ge 40%; stretches Ge–Te symmetrically"}, {"frequency_cm-1": 219, "symmetry": "Eg", "allowed_in": "Raman", "gruneisen_parameter": 0.22, "slope_cm-1_per_GPa": 2.2, "kinetic_energy_and_motion": "Ge 74%, Te 25%; stretches Ge–Te antisymmetrically"}, {"frequency_cm-1": 225, "symmetry": "Eu", "allowed_in": "infrared", "gruneisen_parameter": 0.21, "slope_cm-1_per_GPa": 2.2, "kinetic_energy_and_motion": "Ge 72%, Te 27%; stretches Ge–Te antisymmetrically"}, {"frequency_cm-1": 289, "symmetry": "A1g", "allowed_in": "Raman", "gruneisen_parameter": 0.17, "slope_cm-1_per_GPa": 2.4, "kinetic_energy_and_motion": "Ge 96%; stretches Ge–Ge"}], "bulk_modulus_GPa": 21, "percent_change_of_axes_for_1_percent_of_volume": {"a": 0.15, "c": 0.69}}, "ground_state": {"method": "r²SCAN+rVV10", "program": "dft", "energy_above_hull_meV_per_atom": 0, "magnetic_order": "none"}, "notes_on_the_results": {"notes": ["A separate calculation of its harmonic spectrum, by frozen waves, found no imaginary mode at its own wavevectors."]}, "run_times": {"this_property": ["r²SCAN+rVV10 relaxation in a fixed cell, 5 runs (10 atoms, 5×5×5 k-mesh): from 6 s (1 step) to 16 s (4 steps) on 16 vCPUs (AMD EPYC), summing to 61 s.", "r²SCAN+rVV10 finite-difference Γ-point phonons with their ground state, 4 runs (10 atoms): from 59 s (5×5×5 k-mesh) to 4.1 min (8×8×8 k-mesh) on 16 vCPUs (AMD EPYC), summing to 13 min.", "Together these used 3.7 vCPU-hours."]}}